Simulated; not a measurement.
{"formula": "CaCoRhSi2", "space_group": "I-4m2", "property": "band gap", "method": {"name": "HSE06, without phonons or spin–orbit coupling", "program": "dft", "known_error": "In our tests HSE06 closed several narrow gaps, of up to 0.3 eV, and an optical one of 0.75 eV. A zero can also be false where the real crystal has a lower symmetry."}, "notes": ["The remaining notes are on the crystal's structure and ground state.", "r²SCAN puts the magnetic metals Cr, Fe and Co too low in energy beside many of their compounds, so one that has been made can seem unstable, most of all where that element is among its competing phases."], "structure": {"cell": {"a": 3.974, "c": 9.967}, "sites": [["Ca", "2a", 0, 0, 0], ["Co", "2c", 0, 0.5, 0.25], ["Rh", "2d", 0, 0.5, 0.75], ["Si", "4e", 0, 0, 0.3707]], "relaxed_in": "r²SCAN", "starting_structure": "a calculated one from the Open Quantum Materials Database"}, "values": {"band_gap_eV": 0.0}, "ground_state": {"method": "r²SCAN", "program": "dft", "energy_above_hull_meV_per_atom": 21, "band_gap_eV": 0.0, "magnetic_order": "none"}, "run_times": {"this_property": ["HSE06 single point with band energies (5 atoms, 243 k-points, bands at 7 k-points): 68 s on 16 vCPUs (AMD EPYC)."]}}